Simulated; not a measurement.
{"property": "how strain changes a hop's barrier", "host": "orthorhombic NiSi", "formula": "NiSi", "defect": "B on a site of Si paired with a vacancy of Si", "symbol": "B_Si–v_Si", "method": "Plane-wave PAW DFT, in a supercell of 96 sites with 4×4×4 k-points, Methfessel–Paxton smearing of 0.2 eV and the defect's own symmetry, at 0 K and without vibrations, dispersion or spin–orbit coupling. The starts are the lowest form and the highest saddle of the lowest path for long-range travel that a search with elastic bands had found in r²SCAN, without strain and with an older build. That path keeps the vacancy within 4.7 Å of the guest. PBEsol relaxed the atoms to 0.005 eV/Å without strain, and to 0.01 at each strain of the series. The saddle, to twice those forces, came from a minimum-mode search on 2×2×2 k-points that tested its curvature and order once but not its ends, and was mostly followed by relaxations across that mode and our own Newton steps along it. r²SCAN and RPBE each moved the atoms again, without strain. Each method has its own lattice and elastic constants, and its cutoff's middle is 390 eV in PBEsol, 570 eV in r²SCAN and 390 eV in RPBE. Each relaxed cell was searched for lower electronic states of that symmetry. A strained one starts from the unstrained structure and magnetic order, so another form may come lower under strain. Dipoles come from the stress less the perfect supercell's, averaged over the defect's own symmetry.", "known_error": "This kind missed its check against measurements. The main methods missed five measured migration volumes, all small and four of them in metals, by 93% of their mean size on average, and one in its sign. PBEsol came within 15% on average of ten activation volumes of diffusion in Cu, Ag, Au and Al, but those are mostly the vacancy's formation. Five interstitials' anisotropies at rest in bcc metals came within 4% on average, though four were measured only as one range. No compound or saddle's anisotropy was checked. The k-mesh suits the barrier and the migration volume, in which its error mostly cancels, but is coarse for each state's own relaxation volume and dipole. ", "definitions": "Strain and stress are positive in tension. The conventional cell's a lies along x and its b in the plane of x and y, and tensors are listed as xx, yy, zz, yz, xz and xy. The elastic dipole is minus the formation energy's slope in the strain, with the atoms' chemical potentials fixed. The relaxation volume is that energy's slope in the pressure, where 1 Å³ is 6.24 meV/GPa. It's the crystal's change of volume at a fixed number of sites. An atom's listed neighbours are only its nearest, and may leave out bonds that are over about a tenth longer. So these volumes and the series leave out the new site that a vacancy's atom may take elsewhere, which its formation volume and enthalpy would include. The barrier is the saddle's energy over the lowest form's, which needn't lie beside it, and leaves out the defect's formation. The migration dipole is the saddle's less the mean over the lowest form's orientations, and a positive migration volume means that pressure raises the barrier. Under biaxial strain the crystal is a film on the named plane with a free face, and under uniaxial stress a bar along the named direction with free sides, both by linear elasticity.", "notes": ["In this host the slopes under biaxial strain or uniaxial stress depend on the k-mesh, and are rough. In four repeats on a finer k-mesh in this host, a slope under biaxial strain or uniaxial stress moved by 12 to 43% of its record's largest.", "Another saddle on the path lay within 0.15 eV of this one, and could become the highest under strain.", "Another form lay within 0.15 eV of the lowest, and could fall below it under strain.", "Without strain, one such path runs only along one line, or any equivalent one, and the search found none as low that spreads further."], "host_crystal": {"space_group": "Pnma", "a_b_c_Å": {"PBEsol": [5.099, 3.359, 5.511], "r²SCAN": [5.111, 3.345, 5.568], "RPBE": [5.213, 3.378, 5.667]}, "volume_per_atom_Å3": {"PBEsol": 11.8, "r²SCAN": 11.9, "RPBE": 12.48}, "bulk_modulus_GPa": {"PBEsol": 182, "r²SCAN": 179, "RPBE": 156}, "elastic_constants_in_PBEsol_GPa": {"C11": 294, "C12": 178, "C13": 100, "C22": 244, "C23": 165, "C33": 246, "C44": 119, "C55": 142, "C66": 141}}, "lowest_form": {"structure_in_PBEsol": {"point_group_within_0.04_Å": "1", "in_words": "One B has 5 Ni at 2.04 to 2.27 Å, and lies on a site of Si, which in the perfect crystal has 6 neighbours at a mean 2.33 Å. A site of Si, which in the perfect crystal has 6 neighbours at a mean 2.33 Å, is empty, with 5 Ni at 2.22 to 2.42 Å and 1 Ni at 2.72 Å from its middle. The host's other largest moves are Ni by 0.37 Å.", "nearest_atoms_Å": ["B 1.31 1.69 -0.98", "Ni 2.85 1.67 -2.31", "Ni 0.39 0.32 0.27", "Ni 0.34 3.12 0.31", "Ni 0.35 -1.67 2.42", "Ni 0.39 1.67 -3.04", "Ni 2.80 3.27 -0.32", "Ni -2.31 -3.37 -0.32", "Ni -2.30 -0.01 -0.33", "Ni 0.28 -3.41 0.38", "Ni -2.20 -1.70 3.20"]}, "Bader_charges_and_volumes_in_PBEsol": "B -0.07 e and 8.6 Å³; the perfect host's Ni -0.57 e and 12.2 Å³; the perfect host's Si +0.57 e and 11.4 Å³", "elastic_dipole_eV": {"PBEsol": [-13.5, -18.2, -7.7, -0.3, -0.2, 0.9], "r²SCAN": [-13.3, -18.3, -6.1, -0.3, 0.2, 0.7], "RPBE": [-11.8, -16.9, -5.5, -0.3, 0.0, 0.7]}, "relaxation_volume_Å3": {"PBEsol": -10.0, "r²SCAN": -10.0, "RPBE": -10.4}}, "saddle": {"structure_in_PBEsol": {"point_group_within_0.04_Å": "1", "in_words": "One B has 4 Ni at 2.02 to 2.18 Å and 1 Si at 2.11 Å, and lies 0.25 Å from a site of Si, which in the perfect crystal has 6 neighbours at a mean 2.33 Å. One Si lies between the sites, with 1 B at 2.11 Å and 4 Ni at 2.16 to 2.29 Å. A site of Si, which in the perfect crystal has 6 neighbours at a mean 2.33 Å, is empty, with 6 Ni at 2.21 to 2.45 Å from its middle. A site of Si, which in the perfect crystal has 6 neighbours at a mean 2.33 Å, is empty, with 6 Ni at 2.25 to 2.45 Å from its middle. The host's other largest moves are Ni by 0.35 Å.", "nearest_atoms_Å": ["B 1.52 0.18 0.54", "Si -0.43 -0.50 0.09", "Ni 2.96 0.17 -0.88", "Ni 0.40 1.53 1.70", "Ni 2.83 1.77 1.12", "Ni 0.53 0.24 -1.70", "Ni 0.39 -1.43 1.90", "Ni 2.85 -1.45 1.14", "Ni -2.22 0.15 -0.96", "Ni -2.19 1.74 1.12", "Ni -2.21 -1.46 1.15", "Ni 0.46 -3.18 -1.62", "Ni 0.46 3.50 -1.63", "Ni -2.13 -3.21 -0.92", "Ni -2.12 3.56 -0.92"]}, "Bader_charges_and_volumes_in_PBEsol": "B -0.24 e and 9.0 Å³; Si +0.75 e and 11.8 Å³", "elastic_dipole_eV": {"PBEsol": [-9.0, -17.6, -2.5, -2.2, 0.5, 0.4], "r²SCAN": [-9.2, -17.7, -1.7, -2.2, 0.5, 0.2], "RPBE": [-8.5, -16.2, -1.1, -1.9, 0.6, 0.2]}, "relaxation_volume_Å3": {"PBEsol": -6.3, "r²SCAN": -6.8, "RPBE": -7.2}}, "hop": {"largest_moves_between_its_ends": "Si by (0.0, 1.6, 0.7) Å", "barrier_eV": {"PBEsol": 0.97, "r²SCAN": 0.87, "RPBE": 0.77}, "migration_dipole_eV": {"PBEsol": [4.6, 0.6, 5.2, -2.2, 0.5, 0.4], "r²SCAN": [4.1, 0.6, 4.5, -2.2, 0.5, 0.2], "RPBE": [3.3, 0.7, 4.3, -1.9, 0.6, 0.2]}, "migration_volume_Å3": {"PBEsol": 3.8, "r²SCAN": 3.1, "RPBE": 3.2}, "slopes_of_the_barrier": {"meV_per_%_of_biaxial_strain": {"(0 0 1)": {"PBEsol": 4, "r²SCAN": -3, "RPBE": 3}}, "meV_per_%_of_strain_under_uniaxial_stress": {"[1 0 0]": {"PBEsol": -48, "r²SCAN": -41, "RPBE": -33}}}, "classical_rates_with_an_assumed_prefactor_of_1e13_per_s": {"at_400_°C": {"log10_of_hops_per_s": {"PBEsol": 5.7, "r²SCAN": 6.5, "RPBE": 7.2}, "factor_at_1_GPa_of_pressure": {"PBEsol": 0.67, "r²SCAN": 0.71, "RPBE": 0.7}, "range_of_the_methods_in_decades": 1.5}}}, "agreement_of_the_methods": "Each of the defect's volumes and slopes has 3 methods. Of the 4 that aren't close to zero, they agree on every sign, and their range is a median 15% of the largest size.", "series_in_PBEsol": {"hydrostatic_pressure": {"volume_change_%": [-1.5, 0.0, 1.5], "pressure_GPa": [2.82, 0.0, -2.63], "lowest_form": {"mean_distance_from_B_to_its_5_nearest_Ni_Å": [2.15, 2.156, 2.162], "mean_distance_from_an_empty_site_of_Si_to_its_neighbours_Å": [2.382, 2.404, 2.427]}, "saddle": {"mean_distance_from_B_to_its_4_nearest_Ni_Å": [2.102, 2.111, 2.12], "mean_distance_from_an_empty_site_of_Si_to_its_neighbours_less_any_that_has_left_its_site_Å": [2.344, 2.359, 2.375]}, "barrier_eV": [1.042, 0.975, 0.913]}, "biaxial_strain_on_(0 0 1)": {"strain_%": [-2.0, -1.0, 0.0, 1.0, 2.0], "stress_GPa": [-6.68, -3.2, 0.0, 2.91, 5.59], "volume_change_per_unit_strain": 0.92, "lowest_form": {"mean_distance_from_B_to_its_5_nearest_Ni_Å": [2.157, 2.158, 2.156, 2.154, 2.15], "mean_distance_from_an_empty_site_of_Si_to_its_neighbours_Å": [2.373, 2.389, 2.404, 2.42, 2.436]}, "saddle": {"mean_distance_from_B_to_its_4_nearest_Ni_Å": [2.081, 2.096, 2.111, 2.128, 2.145], "mean_distance_from_an_empty_site_of_Si_to_its_neighbours_less_any_that_has_left_its_site_Å": [2.332, 2.345, 2.359, 2.375, 2.393]}, "barrier_eV": [0.959, 0.969, 0.975, 0.977, 0.973]}, "uniaxial_stress_along_[1 0 0]": {"strain_%": [-1.0, 0.0, 1.0], "stress_GPa": [-1.74, 0.0, 1.46], "volume_change_per_unit_strain": 0.32, "lowest_form": {"mean_distance_from_B_to_its_5_nearest_Ni_Å": [2.157, 2.156, 2.156], "mean_distance_from_an_empty_site_of_Si_to_its_neighbours_Å": [2.4, 2.404, 2.408]}, "saddle": {"mean_distance_from_B_to_its_4_nearest_Ni_Å": [2.104, 2.111, 2.117], "mean_distance_from_an_empty_site_of_Si_to_its_neighbours_less_any_that_has_left_its_site_Å": [2.357, 2.359, 2.362]}, "barrier_eV": [1.023, 0.975, 0.927]}}, "run_times": ["PBEsol relaxation and search for lower states of the perfect supercell, in the DFT code (96 atoms): 40 s on 32 vCPUs (AMD EPYC).", "PBEsol relaxation and search for lower states, in the DFT code (95 atoms): 221 s on 32 vCPUs (AMD EPYC).", "PBEsol relaxations and searches for lower states under strain of the perfect supercell, in the DFT code, 3 runs (96 atoms): 86 to 167 s each on 32 vCPUs (AMD EPYC).", "PBEsol relaxations and searches for lower states under strain, in the DFT code, 3 runs (95 atoms): 347 to 860 s each on 32 vCPUs (AMD EPYC).", "PBEsol saddle search, in the DFT code (95 atoms): 127 s on 32 vCPUs (AMD EPYC).", "PBEsol saddle search and search for lower states, in the DFT code (95 atoms): 192 s on 32 vCPUs (AMD EPYC).", "PBEsol saddle searches and searches for lower states under strain, in the DFT code, 3 runs (95 atoms): 358 to 652 s each on 32 vCPUs (AMD EPYC).", "r²SCAN relaxation and search for lower states of the perfect supercell, in the DFT code (96 atoms): 93 s on 32 vCPUs (AMD EPYC).", "r²SCAN relaxation and search for lower states, in the DFT code (95 atoms): 386 s on 32 vCPUs (AMD EPYC).", "r²SCAN saddle search and search for lower states, in the DFT code (95 atoms): 548 s on 32 vCPUs (AMD EPYC).", "RPBE relaxation and search for lower states of the perfect supercell, in the DFT code (96 atoms): 44 s on 32 vCPUs (AMD EPYC).", "RPBE relaxation and search for lower states, in the DFT code (95 atoms): 273 s on 32 vCPUs (Intel Xeon).", "RPBE saddle search and search for lower states, in the DFT code (95 atoms): 252 s on 32 vCPUs (AMD EPYC)."]}